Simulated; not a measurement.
{"formula": "SiICl2", "space_group": "C2/m", "property": "spin–orbit splittings at the band edges", "method": {"name": "r²SCAN with spin–orbit coupling", "program": "dft", "known_error": "In our tests on 11 semiconductors with no atom heavier than tellurium, r²SCAN's split-off energies were typically 5% under the measured ones (in Carrier and Wei, arXiv:cond-mat/0403409), while its gaps are usually too narrow, and its spin splittings have had only one test against measurement (Sakano et al., arXiv:1205.3005)."}, "notes": ["The bands, and so the gap, were made self-consistent with spin–orbit coupling, with no atom moved.", "The crystal has an inversion, which with time reversal keeps every level twofold, so no band's spins are split.", "Coordinates of k are in the reciprocal axes of the conventional cell.", "The remaining notes are on the crystal's structure and ground state.", "In a crystal of molecules, the gap in r²SCAN+rVV10 was typically 35 to 45% narrower than by G₀W₀ in our tests.", "With spin–orbit coupling a gap in r²SCAN+rVV10 is usually too narrow, so it needn't be nearer the real one than the gap without."], "structure": {"cell": {"a": 6.806, "b": 11.114, "c": 7.665, "beta": 108.93}, "sites": [["Si", "4i", 0.0512, 0, 0.1606], ["I", "4i", 0.2571, 0, 0.7469], ["Cl", "8j", 0.2266, 0.1501, 0.2564]], "relaxed_in": "r²SCAN+rVV10", "starting_structure": "a calculated one, made by putting other elements into a structure from the Materials Project or the Crystallography Open Database and relaxing it with the learned potential PET-OMat"}, "values": {"r²SCAN_gap_without_the_coupling_eV": 3.92, "r²SCAN_gap_with_the_coupling_eV": 3.81, "valence_top_at": "near k = (0.5, 0, −0.5)", "conduction_bottom_at": "zone-boundary point k = (0, 1, 0.5)", "valence_spin_splitting_meV": 0, "valence_spin_splitting_coefficient_α_eV_Å": 0, "conduction_spin_splitting_meV": 0, "conduction_spin_splitting_coefficient_α_eV_Å": 0}, "ground_state": {"method": "r²SCAN+rVV10", "program": "dft", "energy_above_hull_meV_per_atom": 42, "magnetic_order": "none"}, "notes_on_the_results": {"notes": ["Without the coupling, neither edge is a threefold level that lies clear of the other bands, so no split-off energy is given."]}, "run_times": {"this_property": ["r²SCAN single point, 2 runs (8 atoms): 4 s (32 k-points) and 8 s (180 k-points) on 4 vCPUs (AMD EPYC).", "r²SCAN single point with band energies, 3 runs (8 atoms, 32 k-points): from 4 s (bands at 11 k-points) to 9 s (bands at 85 k-points) on 4 vCPUs (AMD EPYC), summing to 19 s.", "r²SCAN+SOC single point with band energies (8 atoms, 32 k-points, with a search for the band edges over many further k-points): 12 s on 16 vCPUs (Intel Xeon).", "Together these used 5.3 vCPU-minutes."]}}